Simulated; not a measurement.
{"formula": "SbO2", "space_group": "Pna2_1", "property": "relaxed structure and ground state", "method": {"name": "rev-vdW-DF2", "program": "VASP 6.6.1", "in_general": "The crystal is relaxed with density functional theory in VASP, a plane-wave PAW code, using rev-vdW-DF2, a nonlocal van der Waals functional, with spin. DFT starts from a learned potential's guess (PET-MAD or PET-OMat) where that lies near the starting structure, and from the starting structure too where the guess goes far. A few collinear magnetic orders are tried wherever a moment survives, and the relaxation keeps the starting symmetry unless such an order lowers it. All this is at 0 K, for perfectly ordered crystals, without zero-point energy, spin–orbit coupling or a Hubbard U. VASP gives the energies, forces and stresses, and our own optimiser moves the atoms and the cell, with the stress corrected for the finite cutoff.", "caveats": ["This is the usual orthorhombic Sb₂O₄. An early report has it as cubic."]}, "structure": {"cell": {"a": 5.506, "b": 4.869, "c": 11.877}, "sites": [["Sb", "4a", 0.0252, 0.0323, 0], ["Sb", "4a", 0.1273, 0.5016, 0.2479], ["O", "4a", 0.0769, 0.805, 0.807], ["O", "4a", 0.1481, 0.6654, 0.4063], ["O", "4a", 0.159, 0.3015, 0.6883], ["O", "4a", 0.1822, 0.3423, 0.0932]], "relaxed_in": "rev-vdW-DF2", "starting_structure": "a measured one from the Crystallography Open Database", "before_relaxation": {"space_group": "Pna2_1", "cell": {"a": 5.434, "b": 4.809, "c": 11.779}, "sites": [["Sb", "4a", 0.0225, 0.0358, 0], ["Sb", "4a", 0.1273, 0.5008, 0.2483], ["O", "4a", 0.0822, 0.7979, 0.8052], ["O", "4a", 0.1482, 0.668, 0.4076], ["O", "4a", 0.1512, 0.2946, 0.6912], ["O", "4a", 0.1825, 0.3428, 0.0952]]}}, "values": {"volume_Å3_per_atom": 13.27, "density_g_per_cm3": 6.42, "formation_energy_eV_per_atom": -1.447, "band_gap_eV": 2.04, "least_direct_gap_eV": 2.06, "magnetic_order": "none"}, "measured": ["Measured at an unlisted temperature: a = 5.434 Å, b = 4.809 Å and c = 11.779 Å (Amador et al., Inorganic Chemistry, 1988; COD 9012516). The relaxed volume is 3.4% larger. In the measured cell, the relaxed fractional coordinates put every atom within 0.06 Å of its measured place."], "notes_on_the_results": {"notes": ["Relaxed SbO₂: space group Pna2_1, 24 atoms in the primitive cell, 13.27 Å³ per atom, 6.42 g/cm³", "Neighbours: Sb1 has 6 O (4 at 2.06 to 2.27, 1 at 2.56 and 1 at 2.94 Å) [1 more O at 3.05 Å]. Sb2 has 6 O at 1.98 to 2.05 Å [SbO₆ octahedron, angles 80 to 101°]. O1 has 3 Sb (1 at 2.00, 1 at 2.02 and 1 at 2.56 Å, the nearest two 133° apart). O2 has 3 Sb (1 at 2.05, 1 at 2.08 and 1 at 2.21 Å). O3 has 3 Sb (1 at 1.98, 1 at 2.00 and 1 at 2.94 Å, the nearest two 134° apart). O4 has 3 Sb (1 at 2.02, 1 at 2.06 and 1 at 2.27 Å). The shortest Sb–Sb distance is 3.47 Å.", "Formation energy: −1.447 eV per atom, from rhombohedral Sb (space group R-3m) and O₂ molecules.", "Magnetism: no moments survive from a start with parallel spins.", "Band gap (rev-vdW-DF2): 2.04 eV, indirect, from Γ to a point near k = (0, 0, 0.27). At their nearest, the two edges' k-points lie 0.14 Å⁻¹ apart. The least direct gap is 2.06 eV, at a point near k = (0, 0, 0.17). Here k is in the reciprocal axes of the conventional cell."]}, "run_times": {"this_calculation": ["VASP, rev-vdW-DF2 single point, 2 runs (24 atoms): 1.8 min (18 k-points, spin-polarised, light settings) and 2.2 min (60 k-points) on 32 vCPUs.", "The learned potential PET-OMat, finite-difference Hessian to precondition DFT's relaxation (24 atoms): 11 s on 4 vCPUs (Intel Xeon).", "VASP, rev-vdW-DF2 relaxation (24 atoms, 18 k-points, 4 steps): 3.8 min on 32 vCPUs (AMD EPYC).", "VASP, rev-vdW-DF2 single point with band energies (24 atoms, 36 k-points, bands at 90 k-points): 6.1 min on 32 vCPUs (Intel Xeon).", "Together these used 7.4 vCPU-hours."]}}